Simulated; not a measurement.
{"formula": "Cs3PmEr2S6", "space_group": "C2/m", "property": "Bader charges", "method": {"name": "r²SCAN+rVV10, with Bader's analysis of the density", "program": "our DFT code", "known_error": "In our tests on ten compounds of lanthanides with 4f in the core, our DFT code's charge on the lanthanide was 0.03 to 0.08 e higher than VASP's, and no other element's differed by more."}, "notes": ["A Bader charge is not an oxidation state: in a salt it's usually smaller, and in an alloy it also counts how the atoms share the space.", "Our own script averages the atoms' charges, and gives any maximum of the density on a bond between two like atoms of a non-metal or metalloid to those atoms.", "The remaining notes are on the crystal's structure and ground state.", "Pm and Er are calculated as trivalent, with their 4f electrons held in the core, so those moments and levels are left out. Their PAW files are pslibrary's, regenerated with an added f projector that was set by agreement with VASP.", "The gap in r²SCAN+rVV10 is usually too narrow, but the 4f levels that are left out, above all Pr's and Tb's, can really lie inside a wide gap, and make the real one narrower still."], "structure": {"cell": {"a": 7.047, "b": 12.205, "c": 8.36, "beta": 106.32}, "sites": [["Cs", "2a", 0, 0, 0], ["Cs", "4g", 0, 0.3351, 0], ["Pm", "2d", 0, 0.5, 0.5], ["Er", "4h", 0, 0.1668, 0.5], ["S", "4i", 0.2181, 0, 0.6828], ["S", "8j", 0.2326, 0.3286, 0.6836]], "relaxed_in": "r²SCAN+rVV10", "starting_structure": "a calculated one from the Alexandria database"}, "values": {"mean_charges_e": {"Cs": 0.79, "Pm": 1.96, "Er": 1.98, "S": -1.38}, "mean_basin_volumes_Å3": {"Cs": 34.9, "Pm": 18.5, "Er": 15.1, "S": 31.9}}, "ground_state": {"method": "r²SCAN+rVV10", "program": "our DFT code", "energy_above_hull_meV_per_atom": 6, "magnetic_order_without_4f_moments": "none"}, "run_times": {"this_property": ["Our DFT code, r²SCAN+rVV10 single point with Bader charges (12 atoms, 108 k-points): 45 s on 16 vCPUs (Intel Xeon)."]}}